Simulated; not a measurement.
{"formula": "DyAgSe2", "space_group": "I4_1md", "property": "band gap", "method": {"name": "HSE06, without phonons or spin–orbit coupling", "program": "our DFT code", "known_error": "In our tests on 80 compounds of Cu or Ag, HSE06 missed the measured gap by 0.35 eV on average, and was usually too narrow."}, "notes": ["Real 4f levels can lie within the gap, and absorb light below it.", "Coordinates of k are in the reciprocal axes of the conventional cell.", "The remaining notes are on the crystal's structure and ground state.", "A real form can lie above another if it is made at high pressure or temperature. DFT can also misrank two forms, as r²SCAN puts rutile above anatase, and hcp Co above bcc.", "Dy is calculated as trivalent, with its 4f electrons held in the core, so their moment and levels are left out. Its PAW file is pslibrary's, regenerated with an added f projector that was set by agreement with VASP."], "structure": {"cell": {"a": 5.655, "c": 12.314}, "sites": [["Ag", "4a", 0, 0, 0], ["Dy", "4a", 0, 0, 0.4644], ["Se", "4a", 0, 0, 0.2303], ["Se", "4a", 0, 0, 0.6951]], "relaxed_in": "r²SCAN", "starting_structure": "a calculated one from the Materials Project"}, "values": {"band_gap_eV": 1.43, "gap_type": "indirect", "valence_top_at": "zone-boundary point k = (0.5, 0.5, 0)", "conduction_bottom_at": "Γ", "least_direct_gap_eV": 2.52, "least_direct_gap_at": "Γ"}, "ground_state": {"method": "r²SCAN", "program": "our DFT code", "energy_above_hull_meV_per_atom": 37, "band_gap_eV": 0.98, "magnetic_order_without_4f_moments": "none"}, "notes_on_the_results": {"notes": ["The remaining notes are on the crystal's structure and ground state.", "The crystal lies 37 meV per atom above another structure of this formula, one built by analogy with a form of DyAgTe₂, in space group P-42_1m."]}, "run_times": {"this_property": ["Our DFT code, HSE06 single point with band energies (8 atoms, 75 k-points, bands at 3 k-points): 79 s on 16 vCPUs (AMD EPYC)."]}}